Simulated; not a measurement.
{"formula": "Zr5Al4", "space_group": "P6_3/mcm", "property": "orbital make-up of the electronic states", "method": {"name": "r²SCAN, with Löwdin's projections of the states", "program": "our DFT code", "known_error": "In our tests on 61 crystals, our DFT code and VASP agreed within 0.05 eV on a centre and 1 point on a share nine times in ten, but another choice of orbitals often changes a share by 10 to 60% of itself, and typically moves a centre by 0.1 eV, or by 0.3 for an early metal's d and 0.7 for a metal's p."}, "notes": ["Our DFT code projects the states on free atoms' orbitals, made orthogonal by Löwdin's method, and our own script averages over energy, so counts and shares are approximate.", "A shell's centre is the mean energy of the middle 80% of its filled states, over all its element's atoms, and its marks are the means around their 10% and 90% points. Its count includes its share of the bonds, so a formally empty shell has one too.", "Energies are from the Fermi level, and states are counted down to −17 eV. A shell may have gaps between its marks, so its centre is a mean and needn't be a level. Weight in a distant band can pull a mark far out, and the centre too.", "Densities of states are of both spins, and are converged to about 5%, except beside narrow peaks and in dips. Those at the Fermi level are averaged over about 0.1 eV, so beside a steep edge they take in its tail.", "The rest of the states lies in shells that aren't named, such as most elements' outer s, or in no orbital, as between the atoms. Most metals' empty p shells aren't projected on, so their neighbours' counts and shares take in part of that weight."], "values": {"filled_shells": {"Zr 4d": {"electrons_per_atom": 3.2, "centre_eV": -1.56, "lower_mark_eV": -4.3, "upper_mark_eV": -0.3}, "Al 3p": {"electrons_per_atom": 2.2, "centre_eV": -2.26, "lower_mark_eV": -5.2, "upper_mark_eV": -0.7}}, "states_at_the_fermi_level_per_eV_per_atom": 0.68, "mean_states_per_eV_per_atom_in_ranges_from_the_fermi_level": {"−1.5 to 0 eV": 0.89, "−0.3 to 0 eV": 0.76, "0 to 0.3 eV": 0.77, "0 to 1.5 eV": 0.6}, "shares_at_the_fermi_level_percent": {"Zr 4d": 77, "Al 3p": 17, "the rest": 6}, "states_at_the_fermi_level_per_eV_per_atom_of_its_element": {"Zr 4d": 0.94, "Al 3p": 0.26}}, "structure": {"cell": {"a": 8.441, "c": 5.794}, "sites": [["Zr", "4d", "1/3", "2/3", 0], ["Zr", "6g", 0.2902, 0, 0.25], ["Al", "2b", 0, 0, 0], ["Al", "6g", 0.63, 0, 0.25]], "relaxed_in": "r²SCAN", "starting_structure": "a calculated one from the Materials Project"}, "ground_state": {"method": "r²SCAN", "program": "our DFT code", "energy_above_hull_meV_per_atom": 64, "magnetic_order": "none"}, "notes_on_the_results": {"notes": ["Within 1.5 eV of the Fermi level the density of states, per eV and atom and averaged over about 0.1 eV, is highest (1.27) at −1.25 eV. It stays above half of that from −2.28 to −1.07 eV. Within 1.5 eV of the Fermi level it is lowest (0.36) at +0.85 eV."]}, "run_times": {"this_property": ["Our DFT code, r²SCAN single point with density of states (18 atoms, 150 k-points, 972-point k-mesh for the density of states): 14 s on 16 vCPUs (AMD EPYC)."]}}